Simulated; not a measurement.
{"material": "amorphous La₆₁Ti₃₉ oxide", "nominal_atomic_percent": {"La": 22.63, "O": 62.89, "Ti": 14.47}, "how_its_cells_were_made": "The learned potential PET-MAD-S 1.6 cooled 6 melts of about 97 atoms (starting temperature 3500 to 4200 K) at 77 to 93 K/ps, with its pressure corrected to DFT's, to 45% of their starting temperature, and then to 300 K in a few ps. VASP, in r²SCAN+rVV10 without spin, then relaxed each glass's atoms and volume at 0 K. Springs kept the hot anions from pairing. So fast a quench leaves more disorder than a real glass has, and the composition may really crystallise or unmix.", "cell": "Number 6 of 6. One cell's values scatter about the glass's.", "atoms_in_the_cell": {"La": 22, "O": 61, "Ti": 14}, "structure": {"method": "A learned potential's quench, last relaxed in r²SCAN+rVV10 by our DFT code.", "cubic_cell_side_angstrom": 11.301, "positions_angstrom": {"La": [[5.02, 9.14, 0.35], [1.15, 5.42, 5.35], [8.51, 4.61, 0.71], [1.34, 0.24, 8.27], [6.46, 2.79, 8.18], [1.2, 1.68, 4.21], [9.64, 1.9, 6.34], [10.95, 7.16, 8.8], [3.03, 8.84, 3.56], [6.5, 0.19, 5.27], [2.8, 6.59, 10.66], [3.71, 5.43, 2.79], [3.96, 3.12, 5.75], [1.11, 3.32, 0.5], [8.7, 0.64, 1.97], [0.22, 6.85, 1.9], [6.42, 6.33, 9.2], [10.3, 10.0, 4.99], [4.53, 1.58, 2.31], [11.09, 9.9, 10.95], [8.31, 9.8, 8.28], [8.45, 6.3, 5.87]], "O": [[9.47, 8.62, 9.96], [1.88, 6.81, 3.61], [2.23, 3.8, 4.0], [1.01, 9.77, 2.06], [10.4, 0.55, 3.76], [4.19, 7.22, 8.83], [8.03, 4.84, 4.09], [6.83, 0.34, 8.7], [0.65, 7.61, 10.94], [10.36, 6.07, 4.22], [5.25, 3.67, 3.84], [0.53, 2.24, 9.3], [6.7, 1.41, 3.27], [6.42, 3.71, 1.49], [5.44, 9.73, 4.08], [1.69, 4.68, 9.72], [9.5, 8.05, 7.07], [4.86, 10.7, 9.87], [9.2, 9.72, 1.02], [3.2, 10.23, 7.58], [7.84, 4.8, 7.6], [3.58, 1.22, 4.4], [6.19, 11.23, 0.89], [7.22, 2.54, 5.6], [3.66, 10.61, 1.84], [8.73, 2.97, 2.72], [0.24, 0.57, 6.26], [10.64, 1.12, 0.37], [10.69, 4.74, 7.81], [10.77, 3.43, 4.85], [3.75, 8.13, 6.07], [4.71, 4.61, 7.87], [7.02, 4.17, 10.1], [5.92, 6.72, 6.73], [1.88, 6.79, 7.38], [1.9, 11.02, 10.78], [1.29, 9.12, 5.48], [5.03, 7.26, 3.93], [6.93, 8.42, 10.26], [3.49, 7.74, 1.41], [6.86, 8.33, 1.6], [10.7, 4.52, 1.94], [8.87, 2.49, 8.44], [0.86, 9.21, 8.31], [5.97, 9.68, 6.95], [3.77, 3.44, 0.94], [8.1, 1.31, 10.88], [4.89, 1.13, 7.13], [8.09, 10.23, 3.59], [1.89, 1.49, 1.92], [8.95, 5.96, 9.75], [7.41, 8.04, 4.86], [8.66, 11.1, 6.27], [1.85, 5.38, 1.16], [5.34, 2.17, 10.37], [10.17, 0.06, 9.14], [9.14, 6.86, 1.07], [9.97, 3.58, 10.5], [5.05, 5.68, 11.11], [1.81, 3.24, 6.95], [3.52, 5.44, 5.62]], "Ti": [[5.36, 3.89, 0.07], [6.92, 8.92, 3.33], [9.84, 4.34, 3.58], [6.28, 0.64, 10.53], [2.02, 11.07, 1.27], [4.94, 10.8, 8.01], [0.92, 3.75, 8.43], [9.13, 4.39, 8.88], [2.13, 8.68, 7.0], [4.02, 6.2, 7.21], [7.03, 3.2, 3.82], [8.37, 8.3, 0.27], [5.49, 8.04, 5.51], [9.77, 1.61, 10.14]]}}, "density": {"method": "The volume that VASP's r²SCAN+rVV10 gave after the learned potential's quench.", "known_error": "It was 4% from the measured density (root mean square) in 45 oxide glasses and dense films.", "g_per_cm3": 5.41}, "thermal_conductivity": {"method": "Calculated by the harmonic theory of Allen and Feldman, in r²SCAN+rVV10 without spin, by our plane-wave PAW DFT code. That relaxed the cell's atoms again at its volume, to 0.003 eV/Å, and found its force constants by perturbation theory, at 500 eV and Γ. They were interpolated to 4×4×4 wavevectors, with the long-ranged forces of the Born charges. A mode's diffusivity sums its couplings to the others by the heat flux, and we gave that sum's delta function a Gaussian's standard deviation of 1 meV, which is four spacings of the lower half of the modes. The modes have Bose–Einstein statistics, and the structure is frozen at every temperature. Anharmonicity, the long free paths of sound waves, any electrons' heat and a film's interfaces are left out.", "known_error": "It usually reads low, and it failed its check on films. For about 55 bulk oxide glasses at room temperature, it gave a median 0.8 of the measured value, and 0.65 to 1.1 for eight in ten. About a quarter of those were measured as diffusivities, which we multiplied by our own heat capacities. For 19 oxide and nitride films the median was 0.8 too, but that range was 0.5 to 1.6, and it predicted the changes between one laboratory's films no better than assuming none. In–Zn and In–Ga–Zn oxides read 0.45 to 0.75, and no oxide of Hf or Zr could be checked. Other temperatures are nearly unchecked, and the cold values can be much lower still, as Si₃N₄'s was at 100 K.", "at_300_k_w_per_m_k": 0.734, "along_x_y_and_z_at_300_k_w_per_m_k": [0.763, 0.739, 0.701], "by_temperature_w_per_m_k": {"100 K": 0.382, "150 K": 0.519, "200 K": 0.617, "250 K": 0.686, "300 K": 0.734, "400 K": 0.794, "500 K": 0.827, "600 K": 0.846}}, "dielectric_response": {"method": "Perturbation theory in r²SCAN+rVV10 by our DFT code, on a shifted 2×2×2 mesh, with the ions' part from the harmonic modes at Γ. One soft mode can dominate that part in a cell.", "known_error": "These weren't themselves checked against measurements. In 356 oxide cells both constants were a median 2% above those of a method in VASP, whose static constant erred by about 25% against measured oxides. That one was 1.6 to 1.8 times too high for five of nine films with much La or Zr, and only 0.4 to 0.6 of the four highest measured constants, those of Nb₂O₅, SrTa₂O₆, LaLuO₃ and a bismuth borate.", "electronic_dielectric_constant": 4.38, "static_dielectric_constant": 22.2, "mean_born_charges_e": {"La": 4.21, "O": -2.51, "Ti": 4.34}}, "run_times": ["r²SCAN+rVV10 relaxation, perturbation theory with a field and Allen–Feldman sums in our DFT code (97 atoms): 637 s on 16 vCPUs (AMD EPYC)."]}